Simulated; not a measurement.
{"formula": "RbKS", "space_group": "Pnma", "property": "electronic permittivity and Born charges", "method": {"name": "HSE06 perturbation theory, with the ions held, on the structure from r²SCAN+rVV10", "program": "dft", "known_error": "In our tests of HSE06 on 19 crystals without moments, the electronic permittivity was typically 2% from the measured one, and at worst 35% too low."}, "notes": ["The indices and the reflectance, at normal incidence, hold well below the gap and above the vibrations, and the polarisability is by Clausius and Mossotti's relation. A single permittivity is a mean over directions, and the single index and the reflectance follow from the mean electronic permittivity. The principal indices are listed lowest first, and the birefringence is their spread.", "Tensors have x along a and y in the plane of a and b, and a Born tensor is that of the atom at its site's listed position, with a row for each direction of the field.", "The structure's stability wasn't tested in HSE06.", "The remaining notes are on the crystal's structure and ground state.", "The gap in r²SCAN+rVV10 is typically 20 to 30% too narrow, by our tests."], "caution": "Some of these results are doubtful; see the notes after them.", "structure": {"cell": {"a": 8.135, "b": 4.977, "c": 9.38}, "sites": [["Rb", "4c", 0.0209, 0.25, 0.1821], ["K", "4c", 0.1502, 0.25, 0.576], ["S", "4c", 0.2635, 0.25, 0.8923]], "relaxed_in": "r²SCAN+rVV10", "starting_structure": "a calculated one from the Materials Project"}, "values": {"electronic_permittivity": 3.21, "refractive_index": 1.79, "principal_refractive_indices": [1.786, 1.792, 1.793], "birefringence": 0.007, "reflectance_below_the_gap": 0.08, "electronic_polarisability_Å3_per_formula_unit": 9.6, "electronic_permittivity_tensor": [[3.21, 0, 0], [0, 3.19, 0], [0, 0, 3.21]], "born_charges_e": [{"site": "Rb", "mean": 1.13, "tensor": [[1.13, 0, 0.03], [0, 1.16, 0], [0.03, 0, 1.1]]}, {"site": "K", "mean": 0.98, "tensor": [[0.99, 0, -0.02], [0, 0.96, 0], [-0.01, 0, 1.01]]}, {"site": "S", "mean": -2.11, "tensor": [[-2.11, 0, 0.01], [0, -2.12, 0], [-0.03, 0, -2.11]]}]}, "ground_state": {"method": "r²SCAN+rVV10", "program": "dft", "energy_above_hull_meV_per_atom": 0, "magnetic_order": "none"}, "notes_on_the_results": {"notes": ["Those differ slightly, which adds to the error of any difference between the runs, and can by itself fail a check.", "The field's k-mesh was a little too coarse. So HSE06's response is corrected by two thirds of the change that r²SCAN shows from that mesh to a converged one, since HSE06's electronic permittivity changed by about that share in our tests. Uncorrected, the mean electronic permittivity is 3.18.", "The remaining notes are on the crystal's structure and ground state.", "Learned potentials relaxed some other structures of this formula and put them higher, and DFT didn't calculate them, so one may still be lower."]}, "run_times": {"this_property": ["HSE06 single point (12 atoms, 12 k-points): 11 s on 16 vCPUs (AMD EPYC).", "HSE06 DFPT permittivity and Born charges with their ground state (12 atoms, 12 k-points): 12 min on 16 vCPUs (AMD EPYC).", "r²SCAN DFPT permittivity and Born charges with their ground state (12 atoms, 12 k-points): 89 s on 4 vCPUs (AMD EPYC).", "r²SCAN DFPT permittivity and Born charges with their ground state (12 atoms, 54 k-points, further k-points of its own for the field's response): 13 s on 16 vCPUs (AMD EPYC).", "Together these used 3.5 vCPU-hours."]}}